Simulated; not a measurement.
{"step": "a step that breaks O224–H252 and forms O197–H252, on a path with more than one move of the atoms, which the search gave in place of Hf–O + HF → Hf–F + H–O", "site": "one of the stack's own Hf–O bonds", "place": "2.0 Å into the amorphous HfO₂ from interface 1, amorphous In₂O₃ under amorphous HfO₂", "stack": "amorphous HfO₂ on amorphous In₂O₃", "model": "The clean cell has 250 atoms and is 11.0 × 11.0 Å in the plane. It repeats 14 Å of amorphous In₂O₃ and 12 Å of amorphous HfO₂, with no vacuum. The periodic stack has 14 Å of amorphous In₂O₃ and 12 Å of amorphous HfO₂, with two abrupt interfaces and no hydrogen. Both glasses were melted and quenched together, with walls to keep their cations from mixing, on the learned potential NEP89, and then annealed on the learned potential PET-MAD, while a restraint kept the layers from polarising along the normal. This one was chosen from 8 that r²SCAN relaxed, by their energies, gaps, built-in fields and odd coordinations. r²SCAN aged it by keeping whichever of 420 local disturbances lowered it without ordering the glass further, and relaxed its atoms and its period at a fixed area. It is one model of many possible local structures.", "method": "Plane-wave PAW DFT in our DFT code, with waves that fade out about a cutoff of 510 eV and end at 561, the one k-point (¼, ¼, ¼) and 0.01 eV of Gaussian smearing. A model of springs sketched routes for this step, with its possible partners and the sides from which they meet. PET-MAD and another learned potential followed those, and proposed 2 routes. The meta-GGA r²SCAN took a single point at each one's top, and relaxed the ends of each, with all atoms free in a fixed lattice. It ran a climbing-image nudged elastic band of five inner images on 2 of them, and the one with about the lowest top is given, with a preference for the named bonds and for low ends. The screened hybrid HSE06 then relaxed that route's ends and band again. The values in the double range-separated hybrid HISS are single points on HSE06's structures. The values in r²SCAN+rVV10 and the GGA RPBE are single points on r²SCAN's structures. The periodic images of each stage's fitted dipole are removed by this study's own model of layered dielectrics. Every functional's start, top and end were solved with a search for lower electronic states. This is one step at one site of one model, and another mechanism can be lower. The energies have no vibrations, tunnelling or temperature.", "known_errors": "Against 10 measured activation energies of H₂'s reaction with dangling bonds and of the H's loss, with zero-point terms, HSE06 was 0.35 eV off on average (16% of their size). That missed our marks, but beat predicting no change between like cases. The others' mean misses were: HISS 0.36 eV (17%), r²SCAN 0.39 eV (18%). At the Si and Ge of a channel, its barriers counted from H₂ in the gas were on average 0.33 eV too low (21%), and its energies to free an H atom 0.48 eV too high (18%). Some of the measured barriers count from H₂ dissolved in the oxide, which could move that first error by 0.1 eV (6%) either way. Those are all in Si, SiGe, SiC or SiO₂, and no other material's, passivant's or step's energy was checked. In 162 cases drawn at random, a wider search from another seed found a top over 0.1 eV lower in r²SCAN for 11, by up to 1.05 eV (65% of its barrier). In 124 cases, VASP's r²SCAN barrier on the same structures differed by 0.01 eV on average (0.9%).", "notes": ["The path was begun for the named step, so a more direct one between these ends can be much lower.", "In HSE06 and r²SCAN the step between the relaxed ends differs from its name, as O224–H252 also breaks and F251–H252 is parted at both ends.", "In HSE06 and r²SCAN no part of the molecule ends on the bond's own Hf166.", "In HSE06 the program warned that an end may lie above its minimum, which would make the barrier from it too low.", "In HSE06 the path passes a well of at least 0.21 eV, so it is more than one step, and only one of its tops was climbed.", "The two paths differ in whether Hf139–O250, O129–Hf147 and Hf166–O197 change, so some of the functionals' spread may come from that."], "conventions": "The reaction energy is the end's less the start's. Each is this route's own local minimum, with the reactants or the products side by side, and their lowest form can lie well under it. Atoms keep their numbers in the clean stack, but for added ones and the site's own H, which follow those, and z runs across the layers. Each near atom is given in one periodic image, so a bond may cross the cell's edge. An IAO charge is an atom's charge in our DFT code's intrinsic atomic orbitals.", "bonds_in_HSE06": {"broken": ["O224–H252"], "formed": ["O197–H252"]}, "reaction_energy_eV": {"HSE06": 0.49, "HISS": 0.51, "r²SCAN": 0.51, "r²SCAN+rVV10": 0.51, "RPBE": 0.37}, "paths": {"HSE06": {"distance_along_it_angstrom": [0.0, 0.87, 1.66, 2.51, 3.35, 3.94, 4.49], "uncorrected_energy_eV": [0.0, 0.19, -0.02, 0.27, 0.68, 0.57, 0.49], "lengths_angstrom": {"Hf166–O197": [3.01, 3.13, 3.1, 3.12, 3.14, 2.96, 2.77], "O197–H252": [2.06, 1.26, 0.97, 0.96, 0.96, 0.97, 0.98], "O224–H252": [0.97, 1.11, 1.88, 1.95, 2.46, 2.89, 3.09], "F251–H252": [1.61, 2.22, 2.14, 2.83, 3.62, 4.06, 4.34]}}, "r²SCAN": {"distance_along_it_angstrom": [0.0, 0.85, 1.61, 2.43, 3.28, 3.99, 4.72], "uncorrected_energy_eV": [0.0, 0.19, 0.0, 0.3, 0.73, 0.59, 0.51], "lengths_angstrom": {"O129–Hf147": [2.91, 2.9, 2.91, 2.96, 2.94, 2.87, 2.46], "Hf139–O250": [2.79, 2.74, 3.01, 3.16, 3.2, 3.18, 3.09], "Hf166–O197": [2.93, 3.08, 3.07, 3.13, 3.13, 2.88, 2.63], "O197–H252": [2.04, 1.23, 0.97, 0.96, 0.96, 0.97, 0.98], "O224–H252": [0.98, 1.14, 1.87, 1.94, 2.46, 2.95, 3.12], "F251–H252": [1.62, 2.2, 2.1, 2.8, 3.59, 4.11, 4.34]}}}, "hydrogen's_vibrations_in_r²SCAN": {"moving_atoms_with_all_others_held": ["H252"], "harmonic_modes_per_cm": {"start": [744, 1064, 3394], "top": ["373i", 938, 3654], "end": [850, 939, 3313]}, "zero_point_energy_to_add_eV": {"barrier": {"H": -0.038, "D": -0.027}, "reverse_barrier": {"H": -0.032, "D": -0.022}, "reaction_energy": {"H": -0.006, "D": -0.004}}}, "electrons_in_HSE06": {"gap of amorphous In₂O₃, eV": 2.04, "start": {"iao_charges": {"F251": -0.52, "H252": 0.39, "Hf166": 1.52, "O197": -0.74}}, "top": {"iao_charges": {"F251": -0.51, "H252": 0.36, "Hf166": 1.48, "O197": -0.69}}, "end": {"iao_charges": {"F251": -0.51, "H252": 0.38, "Hf166": 1.51, "O197": -0.73}}}, "ends_in_HSE06": {"start": [{"atom": "F251", "bonds_angstrom": {"Hf149": 2.154, "Hf164": 2.385, "Hf132": 2.721, "Hf134": 2.722}, "bond_angles_degrees": [78.5, 83.8, 87.4, 93.4, 95.6, 173.9]}, {"atom": "H252", "bonds_angstrom": {"O224": 0.974}}, {"atom": "Hf166", "bonds_angstrom": {"O177": 2.032, "O174": 2.08, "O183": 2.111, "O129": 2.129, "O68": 2.193, "O204": 2.245, "O98": 2.285}}, {"atom": "O197", "bonds_angstrom": {"Hf141": 1.914, "Hf139": 2.002}, "bond_angles_degrees": [121.6]}], "end": [{"atom": "F251", "bonds_angstrom": {"Hf149": 2.116, "Hf164": 2.312, "Hf134": 2.694, "Hf132": 2.717}, "bond_angles_degrees": [80.0, 85.2, 86.6, 94.5, 97.9, 177.5]}, {"atom": "H252", "bonds_angstrom": {"O197": 0.978}}, {"atom": "Hf166", "bonds_angstrom": {"O177": 2.026, "O174": 2.061, "O183": 2.115, "O129": 2.13, "O204": 2.216, "O68": 2.22, "O98": 2.333, "O197": 2.771}}, {"atom": "O197", "bonds_angstrom": {"H252": 0.978, "Hf141": 2.067, "Hf139": 2.194, "Hf166": 2.771}, "bond_angles_degrees": [85.9, 90.8, 92.4, 99.0, 120.5, 147.1]}]}, "near_atoms_in_HSE06_angstrom": {"start": {"H252": [-1.97, 0.45, 1.2], "O197": [-0.41, -0.67, 0.44], "O107": [-0.55, -0.25, -2.29], "O174": [2.36, 0.3, -0.58], "O68": [0.56, 2.45, -0.24], "Hf139": [-1.88, -0.96, -0.89], "O224": [-2.23, 0.89, 0.37], "Hf166": [1.77, 1.27, 1.16], "Hf141": [0.73, -2.1, 0.99], "O204": [-0.22, 1.78, 2.05], "In24": [0.84, 1.28, -2.11], "O183": [1.5, -0.53, 2.23], "O250": [0.29, -2.9, -0.92], "Hf145": [-1.42, 2.87, 0.73], "F251": [-2.39, 0.0, 2.69], "Hf134": [0.08, 0.63, 3.63], "O243": [-3.25, -1.67, 0.76], "O59": [-0.53, -1.25, 3.78], "O98": [1.91, 1.47, 3.43], "O177": [2.77, 3.04, 1.16], "O129": [3.74, 0.82, 1.81], "Hf149": [-4.37, -0.64, 2.12], "O119": [-1.68, 1.19, 4.73], "Hf164": [-2.45, -0.97, 4.87], "Hf132": [-3.57, 2.12, 3.92], "O95": [-4.25, 0.17, 4.24]}, "top, those over 0.1 Å from the start": {"H252": [0.0, 0.0, 0.0], "O174": [2.34, 0.13, -0.46], "O68": [0.58, 2.33, -0.29], "Hf139": [-2.1, -0.88, -0.87], "O224": [-2.28, 0.87, 0.27], "Hf166": [1.87, 1.25, 1.19], "Hf141": [0.86, -2.19, 1.01], "O204": [-0.13, 1.74, 2.03], "In24": [0.73, 1.36, -2.27], "O250": [0.37, -2.96, -0.88], "Hf145": [-1.46, 2.68, 0.72]}, "end, those over 0.1 Å from the start": {"H252": [0.26, -0.6, -0.67], "O197": [-0.15, -0.58, 0.22], "O68": [0.55, 2.37, -0.31], "Hf139": [-2.06, -0.85, -0.82], "Hf141": [0.83, -2.2, 1.05], "In24": [0.74, 1.38, -2.28], "O250": [0.36, -2.94, -0.86], "Hf145": [-1.45, 2.67, 0.72]}}, "other_routes_in_r²SCAN": ["Its top lies 0.62 eV over the given one's, and in it O243–H252 also breaks and F251–H252 doesn't change as named."], "run_times": ["r²SCAN relaxation in our DFT code (250 atoms): 114 s on 16 vCPUs (AMD EPYC).", "r²SCAN single point with a search for lower states in our DFT code, 4 runs (250 to 252 atoms): 163 to 325 s each on 32 vCPUs (AMD EPYC, Intel Xeon).", "sketches of the reaction's routes from a model of springs: 4 s on 2 vCPUs (AMD EPYC).", "searches for saddles and their ends with a learned potential, and not DFT (252 atoms): 34 s on one shared H100.", "search of the reaction's routes with the learned potential PET-MAD (252 atoms): 1,494 s on 16 vCPUs (AMD EPYC).", "r²SCAN single point in our DFT code, 2 runs (252 atoms): 64 to 68 s each on 16 vCPUs (AMD EPYC).", "r²SCAN relaxation of a reaction's end in our DFT code, 4 runs (252 atoms): 234 to 424 s each on 16 vCPUs (AMD EPYC, Intel Xeon).", "r²SCAN elastic band in our DFT code, 2 runs (252 atoms): 1,881 to 5,548 s each on 32 vCPUs (Intel Xeon).", "HSE06 relaxation in our DFT code (250 atoms): 29 s on one H200.", "HSE06 single point with a search for lower states in our DFT code, 4 runs (250 to 252 atoms): 55 to 57 s each on one H200.", "HSE06 relaxation of a reaction's end in our DFT code, 2 runs (252 atoms): 22 to 28 s each on one H200.", "HSE06 elastic band in our DFT code (252 atoms): 112 s on one H200.", "HISS single point with a search for lower states in our DFT code, 4 runs (250 to 252 atoms): 75 to 102 s each on one H200.", "RPBE single point with a search for lower states in our DFT code, 4 runs (250 to 252 atoms): 79 to 157 s each on 32 vCPUs (AMD EPYC, Intel Xeon).", "r²SCAN+rVV10 single point with a search for lower states in our DFT code, 4 runs (250 to 252 atoms): 130 to 211 s each on 32 vCPUs (AMD EPYC, Intel Xeon).", "r²SCAN displacements of hydrogen in our DFT code, 3 runs (252 atoms): 219 to 317 s each on 16 vCPUs (AMD EPYC, Intel Xeon)."]}